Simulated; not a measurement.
{"material": "amorphous Y₅₁Si₃₂Zr₁₇ oxide", "family": "amorphous high-κ oxides", "design": {"base": "Y", "second": "Si", "second_percent": 32, "third": "Zr", "third_percent": 17, "fourth": null, "fourth_percent": 0, "nitrogen": 0}, "nominal_atomic_percent": {"O": 63.57, "Si": 11.66, "Y": 18.58, "Zr": 6.19}, "method": "One cell of this glass, which learned potentials quenched from the melt and DFT then relaxed. One cell's values scatter about the glass's. Springs kept the hot anions from pairing. So fast a quench leaves more disorder than a real glass has, and the composition may really crystallise or unmix. VASP then calculated the cells in r²SCAN+rVV10 at one k-point, without spin. A cell counts as relaxed if no force is over 0.15 eV/Å. A learned potential proposes how the ions follow a strain or a field, and directions in which it slides are pinned. That can leave one cell's modulus a fifth too high. The moduli are Voigt's averages, an upper bound. Neighbours are counted within 1.32 times the cation's usual distance to its three nearest anions, and their means are over the cations. The mean bond length averages each kind of bond's median. The formation energy is from the elements' crystals and molecules, whose runs had their own cutoff and k-meshes, with no correction. The electrons' responses are plain r²SCAN's. The spectrum is of independent electrons on a finer mesh, with the empty bands raised by HSE06's shift. Tauc's line is fitted where α is 30,000 to 200,000 per cm, and no gap is given where it ends well below the cells' lowest transitions. The index is at 633 nm, from ε∞ in a finite field, with that spectrum's dispersion.", "check_against_measurements": {"summary": "Against measurements on dense films and bulk glasses of oxides and oxynitrides, this method's mean error, and its root-mean-square error in a change, were: density 1% low and 5% (45 cases); Young's modulus 18% low and 21% (29 cases); index 1% high and 3% (34 cases); dielectric constant κ 3% low and 37% (76 cases); Tauc gap 13% low and 23% (31 cases, and 1 with no value). Over amorphous materials of all sorts, they were 1% high and 2% for 50 bond lengths, and 1% high and 13% for 53 coordination numbers. No formation energy or thermal conductivity was compared.", "properties": {"density": {"bar": "met", "least_change_taken_as_resolved": "12%"}, "Young's modulus": {"bar": "missed, with an error in a change of 21% (23% among films), against a bar of 11% and 64% for predicting no change", "least_change_taken_as_resolved": "26%"}, "refractive index": {"bar": "missed, with an error in a change of 4.1% among films, against a bar of 3.5% and 19% for predicting no change", "least_change_taken_as_resolved": "7%"}, "dielectric constant κ": {"bar": "missed, with an error in a change of 37% (45% among films), against a bar of 15% and 90% for predicting no change", "least_change_taken_as_resolved": "57%"}, "Tauc gap": {"bar": "missed, with an error in a change of 23%, against a bar of 9% and 39% for predicting no change", "least_change_taken_as_resolved": "26%"}, "mean bond length": {"bar": "missed, with an error in a change of 2.7% among films, against a bar of 2% and 22% for predicting no change", "least_change_taken_as_resolved": "4%"}, "mean coordination number": {"bar": "missed, with an error in a change of 13% (15% among films), against a bar of 10% and 69% for predicting no change", "least_change_taken_as_resolved": "17%"}}}, "atoms_in_the_cell": {"O": 61, "Si": 11, "Y": 18, "Zr": 6}, "density_g_per_cm3": 4.525, "youngs_modulus_gpa": 97.397, "mean_coordination": 5.857, "mean_bond_length_angstrom": 2.139, "formation_energy_ev_per_atom": -3.561, "static_dielectric_constant": 14.536, "refractive_index": 1.889, "tauc_gap_ev": 5.622, "bulk_modulus_gpa": 66.575, "shear_modulus_gpa": 38.767, "electronic_dielectric_constant": 3.483, "hse06_gap_between_levels_at_gamma_ev": 5.179, "failures": [], "structure_from_the_learned_potential": {"cubic_cell_side_angstrom": 10.862, "positions_angstrom": {"O": [[0.938, 4.628, 6.793], [2.153, 2.606, 8.174], [0.68, 9.364, 0.91], [9.459, 4.798, 8.44], [3.55, 0.512, 6.479], [9.261, 4.725, 1.893], [5.144, 10.597, 1.943], [6.575, 3.724, 1.869], [9.928, 7.549, 8.6], [5.604, 6.494, 5.034], [4.563, 7.979, 2.108], [6.382, 4.337, 8.539], [10.425, 2.189, 1.355], [0.032, 2.828, 9.538], [2.42, 0.185, 3.062], [0.644, 4.386, 3.24], [8.187, 9.717, 3.687], [9.318, 5.522, 4.491], [2.823, 9.176, 8.216], [3.115, 2.788, 2.229], [1.612, 4.795, 10.063], [8.324, 0.708, 0.905], [0.61, 6.815, 0.485], [7.052, 1.471, 3.124], [2.049, 6.707, 7.713], [0.984, 10.627, 9.559], [2.565, 8.329, 5.781], [1.055, 0.368, 6.979], [4.254, 3.174, 4.59], [5.541, 6.972, 10.835], [6.892, 1.877, 7.418], [8.608, 10.86, 6.01], [10.649, 10.629, 4.335], [2.635, 5.709, 5.25], [3.84, 4.687, 7.246], [4.568, 7.345, 7.562], [8.203, 6.311, 10.238], [6.461, 4.071, 5.767], [4.379, 9.756, 4.646], [9.214, 3.019, 6.574], [10.109, 7.72, 2.552], [3.026, 8.003, 10.562], [7.161, 8.563, 1.509], [9.311, 2.928, 3.702], [4.423, 1.511, 8.771], [1.536, 2.364, 4.823], [5.596, 9.845, 7.212], [7.426, 8.607, 9.051], [8.929, 1.186, 8.875], [9.463, 8.309, 5.398], [3.7, 5.425, 2.889], [6.221, 10.744, 9.943], [4.186, 4.385, 0.256], [1.99, 7.79, 2.508], [7.714, 6.596, 7.468], [4.926, 1.912, 0.465], [8.251, 3.428, 10.575], [5.705, 0.971, 5.336], [2.423, 2.346, 10.669], [3.724, 10.558, 10.306], [6.62, 6.298, 2.361]], "Si": [[4.905, 10.552, 5.958], [1.587, 3.261, 9.58], [5.969, 7.48, 1.467], [8.318, 7.268, 8.926], [2.394, 5.323, 6.83], [4.932, 0.801, 10.128], [3.068, 7.914, 7.248], [0.55, 7.938, 1.712], [9.298, 9.86, 4.924], [3.665, 2.933, 0.701], [9.891, 4.473, 3.372]], "Y": [[4.865, 2.642, 6.905], [7.771, 1.996, 5.286], [10.079, 4.984, 10.561], [10.235, 0.894, 10.508], [3.782, 7.398, 4.125], [1.024, 8.425, 9.648], [4.514, 1.205, 3.386], [6.473, 4.851, 10.776], [5.751, 4.679, 3.672], [5.069, 8.725, 9.366], [7.562, 10.637, 8.026], [2.899, 6.151, 0.757], [0.401, 2.445, 6.737], [0.578, 1.528, 3.061], [8.355, 7.424, 3.504], [9.876, 6.008, 6.729], [3.111, 9.61, 1.417], [1.92, 10.377, 5.192]], "Zr": [[2.542, 4.077, 3.948], [5.925, 5.697, 6.928], [2.488, 0.458, 8.436], [8.246, 3.102, 8.428], [8.288, 2.666, 1.726], [7.137, 10.527, 2.069]]}}, "structure_relaxed_by_dft": {"cubic_cell_side_angstrom": 10.8, "positions_angstrom": {"O": [[0.95, 4.583, 6.729], [2.246, 2.62, 8.059], [0.637, 9.318, 0.938], [9.431, 4.814, 8.415], [3.552, 0.527, 6.469], [9.134, 4.739, 1.915], [5.14, 10.451, 1.931], [6.499, 3.626, 1.853], [9.859, 7.562, 8.564], [5.672, 6.495, 4.936], [4.52, 7.883, 2.062], [6.363, 4.336, 8.481], [10.432, 2.359, 1.26], [0.075, 2.797, 9.316], [2.432, 0.2, 3.012], [0.621, 4.434, 3.24], [8.097, 9.617, 3.682], [9.21, 5.474, 4.507], [2.824, 9.141, 8.168], [2.971, 2.801, 2.221], [1.612, 4.771, 9.993], [8.433, 0.681, 0.956], [0.576, 6.767, 0.518], [7.021, 1.421, 3.075], [2.007, 6.685, 7.685], [1.031, 10.574, 9.538], [2.458, 8.309, 5.728], [1.054, 0.35, 6.982], [4.2, 3.132, 4.572], [5.492, 6.921, 10.704], [6.859, 1.859, 7.376], [8.58, 0.008, 5.978], [10.572, 10.555, 4.266], [2.662, 5.703, 5.246], [3.845, 4.687, 7.235], [4.522, 7.319, 7.435], [8.165, 6.269, 10.208], [6.405, 4.036, 5.719], [4.35, 9.668, 4.636], [9.148, 3.05, 6.519], [10.02, 7.666, 2.614], [2.983, 7.952, 10.493], [7.141, 8.457, 1.493], [9.279, 2.891, 3.663], [4.472, 1.539, 8.808], [1.477, 2.307, 4.783], [5.583, 9.814, 7.195], [7.341, 8.545, 9.014], [8.908, 1.194, 8.817], [9.396, 8.24, 5.398], [3.666, 5.385, 2.886], [6.276, 10.715, 10.009], [4.141, 4.342, 0.255], [1.967, 7.752, 2.519], [7.681, 6.564, 7.425], [4.819, 1.845, 0.606], [8.2, 3.392, 10.514], [5.678, 0.967, 5.274], [2.383, 2.299, 10.562], [3.748, 10.464, 10.238], [6.556, 6.175, 2.24]], "Si": [[4.891, 10.495, 5.922], [1.617, 3.258, 9.448], [5.924, 7.405, 1.406], [8.265, 7.222, 8.892], [2.392, 5.302, 6.816], [4.947, 0.788, 10.153], [3.012, 7.895, 7.177], [0.506, 7.893, 1.751], [9.239, 9.783, 4.889], [3.577, 2.912, 0.714], [9.809, 4.464, 3.371]], "Y": [[4.822, 2.634, 6.894], [7.721, 1.988, 5.249], [10.034, 4.934, 10.544], [10.236, 0.934, 10.433], [3.759, 7.38, 4.11], [0.991, 8.377, 9.604], [4.536, 1.211, 3.293], [6.43, 4.816, 10.738], [5.697, 4.637, 3.632], [5.029, 8.668, 9.288], [7.552, 10.577, 7.998], [2.865, 6.121, 0.778], [0.371, 2.406, 6.732], [0.582, 1.529, 2.973], [8.219, 7.332, 3.515], [9.847, 6.014, 6.684], [3.075, 9.536, 1.406], [1.89, 10.375, 5.148]], "Zr": [[2.496, 4.052, 3.961], [5.906, 5.681, 6.861], [2.529, 0.466, 8.417], [8.203, 3.117, 8.37], [8.254, 2.641, 1.715], [7.135, 10.425, 2.013]]}}, "run_times": ["melt and quench on the learned potential PET-MAD-S 1.6 (with VASP's single points, to correct its pressure), 6 runs (96 to 99 atoms): 7,235 to 7,735 s each on 4 vCPUs (AMD EPYC).", "r²SCAN+rVV10 relaxation in VASP, 6 runs (96 to 99 atoms): 354 to 882 s each on 16 vCPUs (AMD EPYC).", "r²SCAN response to a field in VASP, 4 runs (96 to 99 atoms): 2,449 to 5,791 s each on 16 vCPUs (AMD EPYC, Intel Xeon).", "r²SCAN+rVV10 force constants in VASP, 4 runs (96 to 99 atoms): 599 to 999 s each on 16 vCPUs (AMD EPYC).", "r²SCAN+rVV10 elastic constants in VASP, 6 runs (96 to 99 atoms): 844 to 7,795 s each on 16 vCPUs (AMD EPYC, Intel Xeon).", "HSE06 levels in VASP, 4 runs (96 to 99 atoms): 170 to 378 s each on 16 vCPUs (AMD EPYC, Intel Xeon).", "r²SCAN optical spectrum in VASP, 4 runs (96 to 99 atoms): 897 to 1,005 s each on 16 vCPUs (AMD EPYC)."]}